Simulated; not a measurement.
{"formula": "Bi8Se3", "space_group": "R-3m", "property": "pair of antisites", "of": {"defect": "Bi and Se on each other's sites", "charge": 0}, "method": {"name": "r²SCAN+rVV10 supercell, relaxed in a fixed cell", "program": "dft", "known_error": "It wasn't checked against measurement; in our tests larger cells changed it by up to 0.52 eV, and may change it by more where the two atoms aren't neighbours or leave their sites."}, "notes": ["Two nearby atoms of unlike elements, from among Bi and Se, were exchanged in a supercell of 77 atoms that repeats every 11.6 Å, and all atoms were relaxed in the fixed cell.", "An element's sites are numbered in the order in which the structure lists them.", "The values leave out spin–orbit coupling."], "caution": "The crystal's structure or ground state is in some doubt; see the notes after the results.", "structure": {"cell": {"a": 4.368, "c": 64.606}, "sites": [["Bi", "6c", 0, 0, 0.0873], ["Bi", "6c", 0, 0, 0.1797], ["Bi", "6c", 0, 0, 0.3609], ["Bi", "6c", 0, 0, 0.4467], ["Se", "3a", 0, 0, 0], ["Se", "6c", 0, 0, 0.2833]], "relaxed_in": "r²SCAN+rVV10", "starting_structure": "a calculated one, made by putting other elements into a structure from the Materials Project or the Crystallography Open Database and relaxing it with the learned potential PET-OMat"}, "values": {"energy_to_exchange_two_nearby_atoms_eV": 0.35}, "ground_state": {"method": "r²SCAN+rVV10", "program": "dft", "energy_above_hull_meV_per_atom": 7, "magnetic_order": "none"}, "notes_on_the_results": {"notes": ["The cheapest pair is Bi4–Se2 (4.81 Å), whose exchange takes 0.35 eV.", "The mean distance to the atoms that were nearest to each site goes from 3.03 to 2.84 Å with Se on Bi4's site (3 Bi) and from 2.91 to 3.08 Å with Bi on Se2's site (3 Bi).", "The final run's finer k-points raised the swap's energy by 0.10 eV, which is included. A learned potential (PET-OMat) gave DFT its first guesses, and found no other low minimum by pushing the atoms around this pair, leaving aside any in which it goes back. Also relaxed: Bi2–Se2 (6.70 Å), 0.07 eV higher; Bi1–Se2 (3.49 Å), 0.08 eV higher; Bi4–Se1 (7.75 Å), 0.36 eV higher; Bi1–Se1 (5.64 Å), 0.56 eV higher. Part of that comparison is only on the relaxation's coarser k-points. Further pairs were relaxed only with that potential, which puts Bi3–Se2 (2.91 Å) and Bi3–Se1 (3.09 Å) higher, though it can misrank them. The relaxation kept any symmetry that the pair has, which may be all that stops its atoms from going back.", "The remaining notes are on the crystal's structure and ground state.", "The ground state's bands, in r²SCAN+rVV10, touch or overlap only slightly, and that functional can close a real gap.", "Spin–orbit coupling takes the ground state's density of states at the Fermi level from 0.06 to 0.13 per eV per atom."]}, "run_times": {"this_property": ["The learned potential PET-OMat, relaxations of a supercell with an antisite pair (77 atoms, 7 defect positions): 51 s on 16 vCPUs (AMD EPYC).", "r²SCAN+rVV10 relaxation in a fixed cell, 6 runs (77 atoms, 4 k-points): from 83 s (5 steps) to 2.7 min (6 steps) on 16 vCPUs (Intel Xeon), summing to 12 min.", "r²SCAN+rVV10 single point, 14 runs (77 atoms): from 84 s (4 k-points, spin-polarised) to 3.9 min (24 k-points) on 16 vCPUs (Intel Xeon), summing to 34 min.", "r²SCAN+rVV10 single point, 2 runs (11 atoms): 14 s (28 k-points) and 35 s (168 k-points) on 4 vCPUs.", "Together these used 12 vCPU-hours.", "Its runs, timed or not, include those on the perfect crystal."]}}